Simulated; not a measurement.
{"formula": "YFe4Ge2", "space_group": "P4_2/mnm", "property": "pair of antisites", "of": {"defect": "Fe and Ge on each other's sites", "charge": 0}, "method": {"name": "r²SCAN supercell, relaxed in a fixed cell", "program": "dft", "known_error": "It wasn't checked against measurement; in our tests larger cells changed it by up to 0.52 eV, and may change it by more where the two atoms aren't neighbours or leave their sites."}, "notes": ["Two nearby atoms of unlike elements, from among Fe, Ge and Y, were exchanged in a ferromagnetic supercell of 56 atoms that repeats every 10.5 Å, and all atoms were relaxed in the fixed cell.", "The remaining notes are on the crystal's structure and ground state.", "r²SCAN puts the magnetic metals Cr, Fe and Co too low in energy beside many of their compounds, so one that has been made can seem unstable, most of all where that element is among its competing phases.", "r²SCAN can give a metal moments that are too large, or that the real one lacks, and can choose the wrong order."], "caution": "The crystal's structure or ground state is in some doubt; see the notes after the results.", "values": {"energy_to_exchange_two_nearby_atoms_eV": 1.58}, "structure": {"cell": {"a": 7.727, "c": 3.562}, "sites": [["Y", "2a", 0, 0, 0], ["Fe", "8i", 0.1515, 0.5774, 0], ["Ge", "4f", 0.2825, 0.2825, 0]], "relaxed_in": "r²SCAN", "starting_structure": "a calculated one from the Materials Cloud three-dimensional crystals database, as copied in the data set Massive Atomic Diversity"}, "ground_state": {"method": "r²SCAN", "program": "dft", "energy_above_hull_meV_per_atom": 69, "magnetic_order": "ferromagnetic"}, "notes_on_the_results": {"notes": ["The cheapest pair is Fe–Ge (2.49 Å), whose exchange takes 1.58 eV.", "The mean distance to the atoms that were nearest to each site goes from 2.54 to 2.60 Å with Ge on Fe's site (6 Fe and 2 Ge, which end at 2.43 to 2.73 Å) and from 2.46 to 2.44 Å with Fe on Ge's site (1 Ge and 5 Fe).", "The exchanged atoms' moments: Fe +2.7 μB, against +2.7 on its own site. Each is counted in a sphere whose size follows the atom's shortest bond, so part of a change can come from that. It changes the crystal's net moment by +0.89 μB.", "A learned potential (PET-OMat) gave DFT its first guesses, and found no other low minimum by pushing the atoms around this pair, leaving aside any in which it goes back. Also relaxed: Fe–Ge (2.44 Å), 0.11 eV higher. Further pairs were relaxed only with that potential, which puts Ge–Y (3.09 Å), Fe–Y (3.28 Å), Fe–Y (3.47 Å) and Ge–Y (2.97 Å) higher, though it can misrank them.", "The remaining notes are on the crystal's structure and ground state.", "Another structure of this formula, one from the Materials Project in space group Pnnm, lies 26 meV per atom below the crystal."]}, "run_times": {"this_property": ["The learned potential PET-OMat, relaxations of a supercell with an antisite pair (56 atoms, 6 defect positions): 38 s on 16 vCPUs (AMD EPYC).", "r²SCAN relaxation in a fixed cell, 3 runs (56 atoms, 16 k-points, spin-polarised): from 1.7 min (4 steps) to 4.2 min (6 steps) on 16 vCPUs, summing to 8.2 min.", "r²SCAN single point, 5 runs (spin-polarised): from 15 s (14 atoms, 768 k-points) to 17 min (56 atoms, 192 k-points) on 16 vCPUs, summing to 35 min.", "r²SCAN single point (14 atoms, 64 k-points, spin-polarised): 23 s on 4 vCPUs (Intel Xeon).", "Together these used 12 vCPU-hours.", "Its runs, timed or not, include those on the perfect crystal."]}}